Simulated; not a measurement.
{"formula": "NaCrF4", "space_group": "P2_1/c", "property": "refractive index and optical absorption", "method": {"name": "r²SCAN+U by independent particles, moved to HSE06's gap, without excitons, local fields, phonons or spin–orbit coupling", "program": "dft", "known_error": "We have no test on magnets, and in our tests on 54 other crystals with direct gaps over 1.2 eV, it missed the refractive index measured below the gap by 3% on average."}, "notes": ["In a magnet one shift for all transitions is crude, and those within an ion's own shell, which colour many such crystals, are missing.", "The onsets share the error of HSE06's gap. In our tests on 44 magnetic insulators of 3d metals, HSE06 missed the measured gap, mostly an edge of absorption, by 0.7 eV on average, and was usually too wide.", "Coordinates of k are in the reciprocal axes of the conventional cell.", "The remaining notes are on the crystal's structure and ground state.", "A crystal with this formula and space group has been made, but this one began from another, predicted structure, and needn't have the same arrangement of atoms.", "In our tests on five chlorides and bromides, the gap in r²SCAN with a U was up to 1.5 eV too narrow. We have tested no fluoride, whose gap may be several eV too narrow.", "r²SCAN+U can choose the wrong magnetic order, or give one to a crystal that really has none."], "caution": "Some of these results are doubtful; see the notes after them.", "structure": {"cell": {"a": 5.921, "b": 4.831, "c": 5.515, "beta": 108.74}, "sites": [["Na", "2a", 0, 0, 0], ["Cr", "2d", 0.5, 0, 0.5], ["F", "4e", 0.1944, 0.1537, 0.3964], ["F", "4e", 0.3879, 0.7204, 0.6883]], "relaxed_in": "r²SCAN+U (U = 1 eV on Cr)", "starting_structure": "a calculated one from the Alexandria database"}, "values": {"refractive_index_at_long_wavelengths": 1.48, "electronic_permittivity": 2.18, "refractive_index_at_589_nm": 1.49, "refractive_index_at_589_nm_by_polarisation": {"at 7° from c": 1.47, "along b": 1.48, "nearly perpendicular to the bc plane": 1.52}, "birefringence_at_long_wavelengths": 0.04, "birefringence_at_589_nm": 0.041, "abbe_number": 61, "onset_of_direct_absorption_at_1_per_μm_eV": 5.35, "onset_above_band_gap_eV": 0.27, "onset_of_direct_absorption_at_10_per_μm_eV": 7.07, "direct_absorption_at_589_nm_per_μm": 0, "efficiency_of_an_ideal_solar_cell_0.5_μm_thick_by_direct_absorption_percent": 0.0}, "ground_state": {"method": "r²SCAN+U", "program": "dft", "energy_above_hull_meV_per_atom": 10, "magnetic_order": "antiferromagnetic"}, "notes_on_the_results": {"notes": ["Every transition is moved up by 1.80 eV, which makes the least direct gap 5.08 eV, as in HSE06. That is also its band gap.", "The transition across r²SCAN+U's least direct gap, at the zone-boundary point k = (0.5, 0, 0), is forbidden or nearly so: its Kane energy 2|p|²/m is under 0.01 eV. No transition at that point up to 3.0 eV higher has a mean Kane energy of 1 eV.", "Some polarisation reaches 1 per μm at 5.23 eV, but from 5.58 to 6.01 eV none does, and only at 6.86 eV do they all. The first polarisation lies at 5° from c and the last along a, 65° apart. In between, the strongest absorption falls back to 0.08 per μm, at 6.38 eV.", "Up to 12 eV, the mean ε₂, smoothed by 0.1 eV, has peaks of 0.62 at 7.3 eV, 0.64 at 7.8 eV, 2.7 at 9.1 eV and 3.0 at 10.3 eV.", "A weaker band lies below the main absorption, and the onset at 1 per μm may be either's.", "The remaining notes are on the crystal's structure and ground state.", "The crystal lies 10 meV per atom above another structure of this formula, a measured one (COD 1536792) in space group P2_1/c too but with its atoms arranged differently."]}, "run_times": {"this_property": ["HSE06 single point with band energies (12 atoms, 36 k-points, bands at 8 k-points, spin-polarised): 24 s on 16 vCPUs (Intel Xeon).", "r²SCAN+U single point with independent-particle optics (12 atoms, 256 k-points, 64-point k-mesh for the optics, 95 bands, k·p interpolation between the k-points, spin-polarised): 60 s on 16 vCPUs (Intel Xeon).", "r²SCAN+U single point with independent-particle optics (12 atoms, 256 k-points, 1 k-point for the optics, 29 empty bands, spin-polarised): 42 s on 16 vCPUs (Intel Xeon).", "Together these used 34 vCPU-minutes."]}}